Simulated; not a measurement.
{"formula": "TiCuGeAs", "space_group": "P4/nmm", "property": "orbital make-up of the electronic states", "method": {"name": "r²SCAN, with Löwdin's projections of the states", "program": "our DFT code", "known_error": "In our tests on 61 crystals, our DFT code and VASP agreed within 0.05 eV on a centre and 1 point on a share nine times in ten, but another choice of orbitals often changes a share by 10 to 60% of itself, and typically moves a centre by 0.1 eV, or by 0.3 for an early metal's d and 0.7 for a metal's p."}, "notes": ["Our DFT code projects the states on free atoms' orbitals, made orthogonal by Löwdin's method, and our own script averages over energy, so counts and shares are approximate.", "A shell's centre is the mean energy of the middle 80% of its filled states, over all its element's atoms, and its marks are the means around their 10% and 90% points. Its count includes its share of the bonds, so a formally empty shell has one too.", "Energies are from the Fermi level, and states are counted down to −12 eV, or −17 for Ti 3d, Ge 4s, Ge 4p, As 4s and As 4p. A shell may have gaps between its marks, so its centre is a mean and needn't be a level. Weight in a distant band can pull a mark far out, and the centre too.", "Densities of states are of both spins, and are converged to about 5%, except beside narrow peaks and in dips. Those at the Fermi level are averaged over about 0.1 eV, so beside a steep edge they take in its tail.", "The rest of the states lies in shells that aren't named, such as most elements' outer s, or in no orbital, as between the atoms. Most metals' empty p shells aren't projected on, so their neighbours' counts and shares take in part of that weight."], "structure": {"origin_choice": 2, "cell": {"a": 3.605, "c": 9.329}, "sites": [["Ti", "2c", 0.25, 0.25, 0.2786], ["Cu", "2a", 0.75, 0.25, 0], ["Ge", "2b", 0.75, 0.25, 0.5], ["As", "2c", 0.25, 0.25, 0.815]], "relaxed_in": "r²SCAN", "starting_structure": "a calculated one from the Materials Project"}, "values": {"filled_shells": {"Ti 3d": {"electrons_per_atom": 3.0, "centre_eV": -2.35, "lower_mark_eV": -6.4, "upper_mark_eV": -0.7}, "Cu 3d": {"electrons_per_atom": 9.7, "centre_eV": -3.72, "lower_mark_eV": -5.1, "upper_mark_eV": -2.3}, "Ge 4s": {"electrons_per_atom": 1.3, "centre_eV": -9.17, "lower_mark_eV": -12.7, "upper_mark_eV": -3.9}, "Ge 4p": {"electrons_per_atom": 2.8, "centre_eV": null, "lower_mark_eV": null, "upper_mark_eV": -1.4}, "As 4s": {"electrons_per_atom": 1.6, "centre_eV": -12.11, "lower_mark_eV": -13.2, "upper_mark_eV": -7.0}, "As 4p": {"electrons_per_atom": 4.0, "centre_eV": -4.31, "lower_mark_eV": -6.7, "upper_mark_eV": -1.4}}, "states_at_the_fermi_level_per_eV_per_atom": 0.21, "mean_states_per_eV_per_atom_in_ranges_from_the_fermi_level": {"−1.5 to 0 eV": 0.36, "−0.3 to 0 eV": 0.16, "0 to 0.3 eV": 0.33, "0 to 1.5 eV": 0.61}, "shares_at_the_fermi_level_percent": {"Ti 3d": 62, "Ge 4p": 13, "As 4p": 11, "Cu 3d": 5, "Ge 4s": 3, "the rest": 6}, "states_at_the_fermi_level_per_eV_per_atom_of_its_element": {"Ti 3d": 0.52, "Cu 3d": 0.04, "Ge 4s": 0.022, "Ge 4p": 0.11, "As 4s": 0.003, "As 4p": 0.097}}, "ground_state": {"method": "r²SCAN", "program": "our DFT code", "energy_above_hull_meV_per_atom": 72, "magnetic_order": "none"}, "notes_on_the_results": {"notes": ["Part of Ge 4p lies far down, among the s bands, which pull its lower mark down to −10.2 eV, and can pull its centre too, which comes out at −4.25 eV, so neither is given as a value.", "Within 1.5 eV of the Fermi level the density of states, per eV and atom and averaged over about 0.1 eV, is highest (1.43) at the upper end of that range. Within 1.5 eV of the Fermi level it is lowest (0.15) at −0.15 eV."]}, "run_times": {"this_property": ["Our DFT code, r²SCAN single point with density of states (8 atoms, 400 k-points, 2,268-point k-mesh for the density of states): 32 s on 4 vCPUs (AMD EPYC)."]}}